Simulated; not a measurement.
{"formula": "TaRh6Pt2", "space_group": "C2/m", "property": "plasma frequency and Fermi velocity", "method": {"name": "r²SCAN", "program": "The DFT code and BoltzTraP2 26.3.1", "known_error": "In our tests on 28 metals, its plasma frequencies missed the measured ones by 13% in the median and were mostly too high, most of all in the magnets Fe and FeSn, at 1.7 and 2.6 times the measured."}, "notes": ["BoltzTraP2 interpolated the bands from 10226 irreducible k-points. The sums over the Fermi surface are at 300 K, without spin–orbit coupling. The plasma frequency is Drude's, unscreened. All electrons are taken to have one mean free path λ, which isn't calculated. Correlations that make electrons heavier are left out."], "values": {"plasma_frequency_eV": 4.19, "rms_fermi_velocity_1e5_m_per_s": 3.1, "resistivity_times_mean_free_path_1e-16_ohm_m2": 9.68, "lowest_plasma_frequency_eV": 4.04, "highest_plasma_frequency_eV": 4.28, "resistivity_times_mean_free_path_along_best_axis_1e-16_ohm_m2": 9.11, "resistivity_times_mean_free_path_along_worst_axis_1e-16_ohm_m2": 10.5}, "structure": {"cell": {"a": 8.627, "b": 3.867, "c": 8.175, "beta": 107.92}, "sites": [["Ta", "2a", 0, 0, 0], ["Rh", "4i", 0.0021, 0, 0.3319], ["Rh", "4i", 0.3351, 0, 0.1145], ["Rh", "4i", 0.3389, 0, 0.4491], ["Pt", "4i", 0.3333, 0, 0.7774]], "relaxed_in": "r²SCAN", "starting_structure": "a calculated one from the Alexandria database"}, "ground_state": {"method": "r²SCAN", "program": "dft", "energy_above_hull_meV_per_atom": 37, "magnetic_order": "none"}, "notes_on_the_results": {"notes": ["The plasma frequency is 4.28 eV along b, 4.25 at 10° from [10−1] and 4.04 at 14° from [101], with a root mean square of 4.19. On their own k-mesh, these sums have 1.01 states per eV and atom at the Fermi level.", "The resistivity times λ is 9.11 × 10⁻¹⁶ Ω m² along b, 9.56 at 7° from [10−1] and 10.5 at 10° from [101], with a harmonic mean of 9.68."]}, "run_times": {"this_property": ["r²SCAN single point with band energies, 22 runs (9 atoms, 384 k-points): from 10 s (bands at 164 k-points) to 29 s (bands at 1,023 k-points) on 16 vCPUs (AMD EPYC), summing to 7.0 min.", "BoltzTraP2, band interpolation and Boltzmann transport, 3 runs (9 atoms): from 5 s (10 bands, 447 irreducible k-points) to 9 s (10 bands, 1,214 irreducible k-points) on 4 vCPUs (AMD EPYC), summing to 20 s.", "BoltzTraP2, band interpolation and Boltzmann transport, 2 runs (9 atoms, 10 bands): 99 s (3,588 irreducible k-points) and 5.6 min (10,226 irreducible k-points) on 32 vCPUs (AMD EPYC).", "Together these used 5.8 vCPU-hours."]}}